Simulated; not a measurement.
{"formula": "NiAuO2", "space_group": "P6_3/mmc", "property": "magnetic ground state among collinear orders", "method": {"name": "r²SCAN+U (U = 2.4 eV on Ni)", "program": "dft", "known_error": "On oxides and halides with a U in our tests, it told rightly whether a magnet has a net moment or is an antiferromagnet in 158 of 184, missed measured ordered moments by 0.3 μB on average, and gave an order to 10 of 11 that really have none. Its competing phases and elements may have used one too. Put on one zero, their energies agreed within 0.13 meV per atom in nine of ten, but about one magnetic run in fifty ended in another state."}, "notes": ["The moments are spins alone, and a site's is that within a sphere whose radius is about 0.4 of its atom's shortest bond.", "The values with spin–orbit coupling rest on a further run, with no atom moved and the spins started along c. All the others leave it out.", "The polarisation is averaged over about 0.1 eV.", "Moments that are too large can reverse the polarisation's sign, as they do in iron."], "caution": "Some of these results are doubtful; see the notes after them.", "values": {"magnetic_order": "ferromagnetic", "kind_of_order_is_decided_in_this_method": true, "net_moment_μB_per_formula_unit": 1.13, "magnetisation_T": 0.28, "site_moments_μB": {"Ni": 1.41, "Au": -0.14, "O": -0.07}, "spin_polarisation_at_fermi_level_percent": 32, "with_spin_orbit": {"sizes_of_spin_moments_μB": {"Ni": 1.42, "Au": 0.14}, "net_spin_moment_μB_per_formula_unit": 1.16}, "without_it_on_the_same_k_points": {"sizes_of_spin_moments_μB": {"Ni": 1.41, "Au": 0.17}, "net_spin_moment_μB_per_formula_unit": 1.08}, "list_of_orders": [{"order": "parallel spins", "energy_meV_per_magnetic_atom": 0}, {"order": "spins opposed in none of the Ni–Ni pairs at 2.98 Å and half at 6.01 Å", "energy_meV_per_magnetic_atom": 7.4}, {"order": "spins opposed in 2/3 of the Ni–Ni pairs at 2.98 Å and none at 6.01 Å", "energy_meV_per_magnetic_atom": 18.1}, {"order": "spins opposed in none of the Ni–Ni pairs at 2.98 Å and all at 6.01 Å", "energy_meV_per_magnetic_atom": 18.3}]}, "structure": {"cell": {"a": 2.981, "c": 12.027}, "sites": [["Ni", "2a", 0, 0, 0], ["Au", "2c", "1/3", "2/3", 0.25], ["O", "4f", "1/3", "2/3", 0.0837]], "relaxed_in": "r²SCAN+U (U = 2.4 eV on Ni)", "starting_structure": "a calculated one from the Materials Project"}, "ground_state": {"method": "r²SCAN+U", "program": "dft", "energy_above_hull_meV_per_atom": 0}, "notes_on_the_results": {"notes": ["By their coarse meshes of k-points, the list's energies can be several meV off.", "This is the lowest state found from 11 collinear starts. The list's distances and energies, per Ni, are from rougher runs with fewer k-points, on the structure relaxed from parallel spins. With the two compared states relaxed and with the full k-points, the best other state (spins opposed in 2/3 of the pairs at 2.98 Å and all at 6.01 Å) lies 10.3 meV per Ni higher. The list leaves out further states, from +25 up.", "The best other state, which lay at +25 meV per Ni in the rougher runs, has relaxed into a structure that differs from the ground state's by a strain of up to 1.6% and shifts of up to 0.05 Å. A start with parallel spins that is relaxed from there reaches no clearly lower form.", "The electrons with a U may settle in several states, and this is the lowest that a search found in this cell.", "It isn't a half-metal: the minority spin has a gap of 2.10 eV, but the Fermi level lies 0.20 eV below it.", "The crystal comes out as a metal with its U, which suits insulators: a U favours moments, and an order of charges or orbitals that would open a gap can be missed."]}}